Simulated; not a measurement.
{"formula": "Hf3ZnAl2", "space_group": "P4/mmm", "property": "relaxed structure and formation energy", "method": {"name": "r²SCAN", "program": "dft", "known_error": "On alloys and other crystals with few anions or none in our tests, it missed measured formation enthalpies by 0.05 eV per atom and volumes by 1.5% on average. Its competing phases and elements may have used any of our builds. Put on one zero, their energies agreed within 0.13 meV per atom in nine of ten, but about one magnetic run in fifty ended in another state."}, "notes": ["A learned potential took the relaxation's first steps, and DFT finished it. No distortion of lower symmetry was looked for, except any that an order of spins or orbitals brings, so the crystal may be unstable against one.", "The values with spin–orbit coupling rest on a further run, with no atom moved. All the others leave it out.", "The hull is built from a list of measured and predicted phases of these elements, in the same method. Most of those were relaxed by a learned potential and then loosely by DFT, which in a few left the potential's cell as it was.", "In our tests the cohesive energies of 22 transition metals missed by 0.4 eV per atom on average, and a compound carries its elements' errors in proportion.", "The states at the Fermi level are averaged over about 0.1 eV.", "A label such as Hf1 counts that element's sites, in the structure's order.", "The formation energy is relative to hcp Hf, hcp Zn and fcc Al.", "Our list of phases has no other structure of this formula, so none was compared."], "structure": {"cell": {"a": 3.005, "c": 12.147}, "sites": [["Hf", "1a", 0, 0, 0], ["Hf", "2g", 0, 0, 0.3386], ["Zn", "1d", 0.5, 0.5, 0.5], ["Al", "2h", 0.5, 0.5, 0.1701]], "relaxed_in": "r²SCAN", "before_relaxation": {"source": "a calculated one from the Alexandria database", "space_group": "P4/mmm", "cell": {"a": 3.016, "c": 12.249}, "sites": [["Hf", "1a", 0, 0, 0], ["Hf", "2g", 0, 0, 0.3365], ["Zn", "1d", 0.5, 0.5, 0.5], ["Al", "2h", 0.5, 0.5, 0.1693]]}}, "values": {"formation_energy_eV_per_atom": -0.319, "energy_above_hull_meV_per_atom": 94, "cohesive_energy_eV_per_atom": 4.94, "band_gap_eV": 0.0, "states_at_fermi_level_per_eV_per_atom": 0.82, "unenhanced_sommerfeld_coefficient_mJ_per_K2_per_mol_of_atoms": 1.93, "density_g_per_cm3": 9.91, "volume_Å3_per_atom": 18.28, "magnetic_order": "none", "formation_energy_with_spin_orbit_eV_per_atom": -0.318, "band_gap_with_spin_orbit_eV": 0.0, "states_at_fermi_level_with_spin_orbit_per_eV_per_atom": 0.82, "dimensions_of_bonding": 3, "is_polar": false, "nearest_neighbours_Å": {"Hf–Zn": 2.89, "Hf–Al": 2.95}, "neighbours": {"Hf1": "8 Al at 2.96 Å and 4 Hf at 3.01 Å [cuboctahedron]", "Hf2": "4 Zn at 2.89 Å, 4 Al at 2.95 Å and 4 Hf at 3.01 Å [cuboctahedron]", "Zn": "8 Hf at 2.89 Å and 4 Zn at 3.01 Å [cuboctahedron]", "Al": "8 Hf (4 at 2.95 and 4 at 2.96 Å) and 4 Al at 3.01 Å [cuboctahedron]"}, "lowest_mixture_of_other_formulas": [{"formula": "Hf4Al3", "space_group": "P6/mmm", "share_of_atoms": 0.7, "formation_energy_eV_per_atom": -0.446, "structure_is_from": "the Materials Project"}, {"formula": "HfZn2", "space_group": "Fd-3m", "share_of_atoms": 0.2, "formation_energy_eV_per_atom": -0.288, "structure_is_from": "the Materials Project"}, {"formula": "HfZnAl", "space_group": "Imma", "share_of_atoms": 0.1, "formation_energy_eV_per_atom": -0.435, "structure_is_from": "the Materials Project"}], "energy_above_that_mixture_meV_per_atom": 94}, "notes_on_the_results": {"notes": ["No lower state came from starting with parallel or opposed spins. The first, coarse run had moments, which died in the relaxation."]}, "run_times": {"relaxation_and_ground_state": ["The learned potential PET-MAD, first guess at the structure, which DFT may not use (6 atoms): 12 s on 4 vCPUs (AMD EPYC).", "r²SCAN single point, 16 runs: from 6 s (6 atoms, 288 k-points, light settings) to 23 s (12 atoms, 144 k-points, spin-polarised, light settings) on 4 vCPUs (Intel Xeon), summing to 3.9 min.", "r²SCAN relaxation, 3 runs (6 atoms): from 6 s (768 k-points, 4 steps) to 14 s (324 k-points, spin-polarised, 5 steps) on 16 vCPUs, summing to 33 s.", "r²SCAN single point with band energies (6 atoms, 392 k-points, bands at 207 k-points): 27 s on 4 vCPUs (Intel Xeon).", "r²SCAN single point with density of states (6 atoms, 200 k-points, 1,600-point k-mesh for the density of states): 25 s on 4 vCPUs (Intel Xeon).", "r²SCAN+SOC single point with density of states (6 atoms, 200 k-points, 1,600-point k-mesh for the density of states): 18 s on 16 vCPUs (Intel Xeon).", "Together these used 33 vCPU-minutes."]}}